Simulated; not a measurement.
{"formula": "Ba6Bi2AsS", "space_group": "P2_1/c", "property": "band gap", "method": {"name": "HSE06, without phonons or spin–orbit coupling", "program": "dft", "known_error": "In our tests HSE06 left no gap in two magnets that are measured to have one of about 1 eV or more."}, "notes": ["The calculation keeps the crystal's symmetry, so it could miss a gap that needs orbitals or charges to order, or atoms to pair."], "caution": "The crystal's structure or ground state is in some doubt; see the notes after the results.", "values": {"band_gap_eV": 0.0}, "structure": {"cell": {"a": 7.928, "b": 9.132, "c": 14.182, "beta": 123.72}, "sites": [["Ba", "4e", 0.1273, 0.0446, 0.2522], ["Ba", "4e", 0.2386, 0.6906, 0.0607], ["Ba", "4e", 0.3895, 0.1896, 0.0631], ["Bi", "4e", 0.2949, 0.0968, 0.7483], ["As", "2a", 0, 0, 0], ["S", "2d", 0.5, 0, 0.5]], "relaxed_in": "r²SCAN+rVV10", "starting_structure": "a calculated one from the Alexandria database"}, "ground_state": {"method": "r²SCAN+rVV10", "program": "dft", "energy_above_hull_meV_per_atom": 74, "band_gap_eV": 0.0, "band_gap_with_spin_orbit_eV": 0.0, "magnetic_order": "ferromagnetic", "kind_of_order_is_decided_in_this_method": false}, "notes_on_the_results": {"notes": ["Neither spin has a gap at the Fermi level in HSE06.", "The remaining notes are on the crystal's structure and ground state.", "The magnetic order is undecided, since a rougher run with opposed spins, which are slight within the atomic spheres, ended near or below parallel spins and wasn't followed up. DFT often gives a metal weak moments that the real one lacks, so this one's may not be real."]}, "run_times": {"this_property": ["HSE06 single point with band energies (20 atoms, 12 k-points, bands at 11 k-points, spin-polarised): 2.2 min on 32 vCPUs (Intel Xeon)."]}}